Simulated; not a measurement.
{"what": "the O 1s XPS line, atom by atom", "series": ["the O 1s line in this stack, by the atom's bonds and depth, with typical atoms of the commonest and the most unlike bondings", "the core lines of SiO₂ on the polar faces of GaN and of stacks of the same bonding, by the channel's share of Al", "the O 1s line of O in each bonding at an interface, from that of the amorphous SiO₂ there, by the stack"], "stack": "SiO₂ on the polar faces of GaN", "model": "The clean cell has 266 atoms and is 11.5 × 11.5 Å in the plane. It repeats 12 Å of GaN and 13 Å of amorphous SiO₂, with no vacuum. In the plane the GaN has r²SCAN's lattice constant (a = 3.184 Å). The film is one small, fully bonded network of about 2.3 g/cm³, which stands in for the glass. Interface 1 has 12 Ga–O bonds to the film. Interface 2 has seven N–Si and four N–Ga bonds to the film, with four Ga atoms in the film beside it. Both faces' bonding was chosen by counting electrons, to fill every bond and to offset the crystal's polarisation. The cell has one threefold Ga atom and three threefold O atoms. The cell is one of 48 networks that were annealed by switching bonds under a model of springs, with six H atoms on chosen sorts of site. The learned potential PET-MAD relaxed the lowest, and r²SCAN chose among eight for a low energy, a clean gap, a small field in the channel and a usual density. The cell was aged until 47 anneals and pushes with PET-MAD proposed nothing that r²SCAN put 0.01 eV lower. r²SCAN then relaxed its atoms and its period. A real interface has many local structures, and this is only one.", "method": "XPS binding energies by ΔSCF in VASP 6.6.1, with plane waves to 420 eV and PAW potentials, in the screened hybrid HSE06, the meta-GGA r²SCAN and the GGA PBEsol, each self-consistent. A binding energy is the total energy with one core electron taken from one atom, less the ground state's, with the atoms held. The valence electrons relax about the hole. The hole is spherical and has no spin, and the other core electrons are frozen, so there are no multiplets, spin–orbit splittings, satellites or widths. The structures were relaxed beforehand in our DFT code's HSE06. The runs have the one k-point (¼, ¼, ¼). The electron leaves the cell, and the hole's periodic images are removed by this study's own solution of Komsa and Pasquarello's model, with the layers' calculated optical permittivities. That leaves a lone hole at its nearest interface, with the thick layer on each side going on for ever, and with any layer of under 8.5 Å between them as it is. No layer has free carriers. The PAW files are Ga_d, H, N, O and Si_GW. VASP's warning from BRMIX comes once, as a charged cell's run starts from neutral atoms' densities, and is harmless there. Where mixing didn't settle, a run went on by direct minimisation, and any error from FEXCP is that first try's.", "known_errors": "Against measurements, this study's HSE06 values (r²SCAN's at metals) were off on average by 0.32 eV (28.4%) in 55 shifts of atoms at interfaces or defects (with the right sign in 50 of the 51 of 0.3 eV or more), 0.33 eV (12.1%) in 16 shifts between layers (with the right sign in 16 of the 16 of 0.3 eV or more) and 0.42 eV (42% of a typical shift of 1 eV) in 38 lines counted from another element's or from a metal's Fermi level. Our marks are 25% with nine right signs in ten for each of the first two groups, and 0.5 eV for the third. By those, the first misses. Without GeO₂'s values, whose miss led us to change Ge's PAW file, the first group was 0.29 eV (26.6%) off, and the first misses. 49 more measured values have no calculated one. A measured peak's assignment to a bonding is itself often inferred, and some were measured on another shell, as Ga's and Ge's 3d. Of the shifts in the first two groups, O's 12 were 0.50 eV (32.1%) off. As a test of the frozen core, HSE06's shifts between gas molecules were set against all-electron ΔSCF in PySCF: O 1s was, on average over 15 shifts, 0.02 eV (1%) off. In r²SCAN, a cell of twice the area moved six shifts in three clean stacks by up to 0.04 eV (4% of a shift of 1 eV), and a 4 × 4 mesh of k-points by up to 0.01. A shift between two layers includes this model's interface dipole. Its error can only be judged from the band offsets, which have the functional's own error too. In our DFT code's HSE06 its barrier for holes from GaN into amorphous SiO₂, at its (0001) face, is 1.16 eV (53%) under the median of 4 laboratories' measurements, which span 1.4 eV. In our DFT code's HSE06 its barrier for holes from GaN into amorphous SiO₂, at its (000-1) face, is 1.60 eV (60%) under the median of 2 laboratories' measurements, which span 1.1 eV.", "conventions": "A shift is positive where the binding energy is higher, and counts from a layer's mean line in the clean stack: O 1s from that of the amorphous SiO₂. A mean line is that of the layer's regular inner atoms, with their mean initial state and the mean screening of up to three of them. A shift's initial-state part is that of the core's Kohn–Sham level in the ground state, and its final-state part is the rest, which comes from how the hole is screened. Each binding energy is calculated as a difference from the same line in a gas, and put on an absolute scale by the measured O 1s at 539.9 eV in H₂O (as given in Huang, J. Chem. Theory Comput., 20, 7990, 2024). A shift uses no measured value. The valence edge of GaN is its bulk's, at the layer's middle in the clean stack, in each functional's own bands, and a crystal's includes spin–orbit coupling. Its distance from this cell's last filled level is our DFT code's, with r²SCAN's for PBEsol. A measurement from the Fermi level is higher by that level's height over the edge. An IAO charge is an atom's charge in our DFT code's intrinsic atomic orbitals, in HSE06, without the hole. Atoms keep their numbers in the clean stack. A depth counts from the plane that divides two layers, which an interface's own atoms can lie on either side of. Interface 1 is the Ga face, (0001), of GaN under SiO₂. Interface 2 is the N face, (000-1), of GaN under SiO₂.", "mean_lines": [{"line": "O 1s", "layer": "amorphous SiO₂", "inner_atoms": 36, "of_which_a_hole_counts_in_the_mean": 3, "shift_eV": "the zero", "O 1s binding energy from the valence edge of GaN, eV": {"HSE06": 529.62, "r²SCAN": 530.25, "PBEsol": 530.56}, "standard_deviation_of_their_initial_state_shifts_in_PBEsol_eV": 0.16, "slope_of_the_layer's_initial_state_shifts_along_z_in_PBEsol_eV_per_nm": 0.08, "part of the line that is screening by the other layers, in the continuum model, eV": -0.13}], "atoms_with_a_hole": [{"atom": "O152", "place": "0.6 Å into the amorphous SiO₂ from interface 1", "bonds_angstrom": {"Si201": 1.635, "Ga148": 1.943, "Ga149": 2.104}, "bond_angles_degrees": [90, 121, 127], "iao_charge": -0.81, "O 1s shift, eV": {"HSE06": -0.69, "r²SCAN": -0.75, "PBEsol": -0.71}, "parts_of_PBEsol's_shift_eV": {"initial_state": 0.58, "final_state": -1.29}}, {"atom": "O232", "place": "6.2 Å into the amorphous SiO₂ from interface 1", "bonds_angstrom": {"Si177": 1.643, "Si184": 1.646}, "bond_angles_degrees": [142], "iao_charge": -0.91, "O 1s shift, eV": {"HSE06": 0.16, "r²SCAN": 0.16, "PBEsol": 0.13}, "parts_of_PBEsol's_shift_eV": {"initial_state": 0.27, "final_state": -0.14}}, {"atom": "O231", "place": "6.0 Å into the amorphous SiO₂ from interface 2", "bonds_angstrom": {"Si194": 1.596, "Si190": 1.611}, "bond_angles_degrees": [162], "iao_charge": -0.92, "O 1s shift, eV": {"HSE06": -0.04, "r²SCAN": -0.03, "PBEsol": -0.02}, "parts_of_PBEsol's_shift_eV": {"initial_state": -0.07, "final_state": 0.05}}, {"atom": "O248", "place": "5.2 Å into the amorphous SiO₂ from interface 2", "bonds_angstrom": {"Si200": 1.601, "Si202": 1.607}, "bond_angles_degrees": [152], "iao_charge": -0.92, "O 1s shift, eV": {"HSE06": -0.12, "r²SCAN": -0.12, "PBEsol": -0.06}, "parts_of_PBEsol's_shift_eV": {"initial_state": -0.16, "final_state": 0.1}}, {"atom": "O158", "place": "2.8 Å into the amorphous SiO₂ from interface 2", "bonds_angstrom": {"Si186": 1.596, "Ga157": 1.792}, "bond_angles_degrees": [108], "iao_charge": -0.87, "O 1s shift, eV": {"HSE06": -1.6, "r²SCAN": -1.61, "PBEsol": -1.51}, "parts_of_PBEsol's_shift_eV": {"initial_state": -0.73, "final_state": -0.78}}, {"atom": "O168", "place": "1.5 Å into the amorphous SiO₂ from interface 2", "bonds_angstrom": {"Si196": 1.595, "Ga165": 1.781}, "bond_angles_degrees": [131], "iao_charge": -0.87, "O 1s shift, eV": {"HSE06": -1.24, "r²SCAN": -1.25, "PBEsol": -1.16}, "parts_of_PBEsol's_shift_eV": {"initial_state": -0.33, "final_state": -0.83}}, {"atom": "O216", "place": "1.3 Å into the amorphous SiO₂ from interface 2", "bonds_angstrom": {"Si205": 1.61, "Si179": 1.634}, "bond_angles_degrees": [148], "iao_charge": -0.9, "O 1s shift, eV": {"HSE06": -0.28, "r²SCAN": -0.28, "PBEsol": -0.27}, "parts_of_PBEsol's_shift_eV": {"initial_state": 0.34, "final_state": -0.61}}], "agreement_of_the_functionals_on_those_shifts": {"margin": 0.1, "all methods": {"on_each_atom's_sign": {"agree": 5, "disagree": 0, "too_close_to_tell": 2}, "on_each_pair's_order": {"agree": 20, "disagree": 0, "too_close_to_tell": 1}}, "r²SCAN against HSE06": {"on_each_atom's_sign": {"agree": 6, "disagree": 0, "too_close_to_tell": 1}, "on_each_pair's_order": {"agree": 20, "disagree": 0, "too_close_to_tell": 1}, "mean_difference": -0.01, "mean_absolute_difference_as_percent_of_the_mean_size": 2.2, "mean_absolute_difference_in_changes_between_atoms_as_percent_of_their_mean_size": 2.9}, "PBEsol against HSE06": {"on_each_atom's_sign": {"agree": 5, "disagree": 0, "too_close_to_tell": 2}, "on_each_pair's_order": {"agree": 20, "disagree": 0, "too_close_to_tell": 1}, "mean_difference": 0.03, "mean_absolute_difference_as_percent_of_the_mean_size": 7.5, "mean_absolute_difference_in_changes_between_atoms_as_percent_of_their_mean_size": 7.4}}, "PBEsol's initial-state shifts of all the O atoms, with no hole": [{"layer": "amorphous SiO₂", "bonded_to": "two Ga and one Si", "atoms": 3, "mean_eV": 0.63, "range_eV": [0.58, 0.73]}, {"layer": "amorphous SiO₂", "bonded_to": "one Ga and one Si", "atoms": 18, "mean_eV": -0.39, "range_eV": [-0.74, 0.01]}, {"layer": "amorphous SiO₂", "bonded_to": "two Si", "atoms": 52, "mean_eV": 0.04, "range_eV": [-0.32, 0.7]}], "median minutes for one hole on 32 CPUs, with each functional starting from the last one's orbitals": {"PBEsol": 6.3, "r²SCAN": 7.0, "HSE06": 54.9}, "run_times": ["single points of the ground state in VASP, in PBEsol, then r²SCAN, then HSE06 (266 atoms): 4,218 s on 32 vCPUs (Intel Xeon).", "single points with a core hole in VASP, in PBEsol, then r²SCAN, then HSE06, 7 runs (266 atoms): 2,601 to 4,989 s each on 32 vCPUs (AMD EPYC, Intel Xeon)."]}